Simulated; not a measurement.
{"formula": "Pd(BF4)F", "space_group": "P4/n", "property": "magnetic ground state among collinear orders", "method": {"name": "r²SCAN", "program": "dft", "known_error": "On insulators without a U in our tests, it told rightly whether a magnet has a net moment or is an antiferromagnet in 124 of 135, missed measured ordered moments by 0.4 μB on average, and gave an order to 9 of 22 that really have none. Its competing phases and elements may have used one too. Put on one zero, their energies agreed within 0.13 meV per atom in nine of ten, but about one magnetic run in fifty ended in another state."}, "notes": ["The moments are spins alone, and a site's is that within a sphere whose radius is about 0.4 of its atom's shortest bond.", "A label such as F2 counts that element's sites, in the structure's order."], "caution": "Some of these results are doubtful; see the notes after them.", "structure": {"origin_choice": 2, "cell": {"a": 6.504, "c": 4.145}, "sites": [["Pd", "2c", 0.25, 0.25, 0.183], ["B", "2a", 0.25, 0.75, 0], ["F", "2c", 0.25, 0.25, 0.6833], ["F", "8g", 0.0876, 0.6827, 0.8041]], "relaxed_in": "r²SCAN", "starting_structure": "a calculated one, made by putting other elements into a structure from the Materials Project or the Crystallography Open Database and relaxing it with the learned potential PET-OMat"}, "values": {"magnetic_order": "antiferromagnetic", "kind_of_order_is_decided_in_this_method": true, "net_moment_μB_per_formula_unit": 0.0, "site_moments_μB": {"Pd": [1.35, -1.35], "F2": [0.04, -0.04]}, "list_of_orders": [{"order": "the ground state's order (spins opposed in all of the Pd–Pd pairs at 4.17 Å, half at 4.85 Å and all at 6.51 Å)", "energy_meV_per_magnetic_atom": -149}, {"order": "spins opposed in all of the Pd–Pd pairs at 4.17 Å, half at 4.85 Å and half at 6.51 Å", "energy_meV_per_magnetic_atom": -148}, {"order": "spins opposed in all of the Pd–Pd pairs at 4.17 Å, none at 4.85 Å and none at 6.51 Å", "energy_meV_per_magnetic_atom": -147}, {"order": "spins opposed in all of the Pd–Pd pairs at 4.17 Å, all at 4.85 Å and none at 6.51 Å", "energy_meV_per_magnetic_atom": -147}, {"order": "parallel spins", "energy_meV_per_magnetic_atom": 0}]}, "ground_state": {"method": "r²SCAN", "program": "dft", "energy_above_hull_meV_per_atom": 0}, "notes_on_the_results": {"notes": ["By their coarse meshes of k-points, the list's energies can be several meV off.", "Spins are opposed in all of the Pd–Pd pairs at 4.14 Å and in half at 4.84 Å. The spins form (111) layers 1.1 to 2.0 Å apart, two up and two down. The pairs that F bridges at over 140° are Pd–F–Pd at 4.14 Å (180°), all opposed.", "This is the lowest state found from nine collinear starts. The list's distances and energies, per Pd, are from rougher runs with fewer k-points, on the structure relaxed from parallel spins. With the two compared states relaxed and with the full k-points, this state lies 151 meV per Pd below parallel spins. The list leaves out further states, from −2.3 up.", "Without a U, the gap in r²SCAN of a compound with moments on an open d shell can be several times too narrow."]}}